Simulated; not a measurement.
{"formula": "AgRuF7", "space_group": "P2_1/c", "property": "electric field gradients and quadrupole couplings", "method": {"name": "r²SCAN+rVV10", "program": "dft", "known_error": "In our tests on 74 crystals, none a known magnet or with a U, 83 quadrupole couplings lay typically 10% from the measured ones, but small ones can be far off, and in four salts with nearly degenerate d orbitals Fe's Mössbauer splittings were mostly 1.6 to 3 times too large."}, "notes": ["The gradients are for atoms at rest. Vzz is the tensor's principal value of largest size. A coupling is the size of eQVzz/h, for the isotope's tabulated quadrupole moment Q (Stone, IAEA, INDC(NDS)-0833, 2021). A site's number counts its element's sites in the structure's order.", "The gradients are those of the magnetic state, whose order, uneven filling of the orbitals or slight distortion can give a site a gradient or an asymmetry that the structure's symmetry forbids. Where it makes a site's atoms differ, the largest is given. An NQR line leaves out the hyperfine field of that order, which would split it.", "The remaining notes are on the crystal's structure and ground state.", "A non-collinear magnetic order, of which none was calculated, may be lower.", "Without a U, the gap in r²SCAN+rVV10 of a compound with moments on an open d shell can be several times too narrow.", "r²SCAN+rVV10 can choose the wrong magnetic order, or give one to a crystal that really has none."], "caution": "The crystal's structure or ground state is in some doubt; see the notes after the results.", "values": {"sites": {"Ag": {"Vzz_1e21_V_per_m2": -16.0, "asymmetry": 0.28}, "Ru": {"Vzz_1e21_V_per_m2": -3.4, "asymmetry": 0.2, "Vzz_axis": "towards a neighbouring F", "isotope": "101Ru", "quadrupole_coupling_size_MHz": 37.8, "highest_NQR_line_MHz": 11.2}, "F1": {"Vzz_1e21_V_per_m2": 24.5, "asymmetry": 0.08}, "F2": {"Vzz_1e21_V_per_m2": 13.4, "asymmetry": 0.17}, "F3": {"Vzz_1e21_V_per_m2": 14.7, "asymmetry": 0.42}, "F4": {"Vzz_1e21_V_per_m2": 15.0, "asymmetry": 0.14}, "F5": {"Vzz_1e21_V_per_m2": 13.8, "asymmetry": 0.49}, "F6": {"Vzz_1e21_V_per_m2": 15.2, "asymmetry": 0.06}, "F7": {"Vzz_1e21_V_per_m2": 14.5, "asymmetry": 0.1}}}, "structure": {"cell": {"a": 8.362, "b": 5.349, "c": 11.865, "beta": 112.99}, "sites": [["Ag", "4e", 0.1552, 0.1882, 0.2215], ["Ru", "4e", 0.2868, 0.6943, 0.0563], ["F", "4e", 0.0251, 0.6212, 0.7349], ["F", "4e", 0.0486, 0.7438, 0.4973], ["F", "4e", 0.2741, 0.5267, 0.1957], ["F", "4e", 0.2443, 0.1023, 0.4713], ["F", "4e", 0.3238, -0.0036, 0.1491], ["F", "4e", 0.3053, 0.6311, 0.4294], ["F", "4e", 0.4761, 0.1359, 0.3781]], "relaxed_in": "r²SCAN+rVV10", "starting_structure": "a measured one from the Crystallography Open Database"}, "ground_state": {"method": "r²SCAN+rVV10", "program": "dft", "energy_above_hull_meV_per_atom": 0, "magnetic_order": "antiferromagnetic"}, "notes_on_the_results": {"notes": ["By Löwdin's projections, Ru's d orbitals hold 5.58 electrons, and dxy + dx²−y² − (dxz + dyz)/2 − dz² is −0.02, with z along the axis of Vzz. These counts move charge from anions to cations, so they compare only between sites with like neighbours, and to about 0.03 electron. A positive imbalance makes Vzz more positive, but uneven p orbitals, which aren't counted, often outweigh it.", "The remaining notes are on the crystal's structure and ground state.", "Its volume ends 6% smaller than in the measured structure from which it began. The calculation leaves out thermal and zero-point expansion.", "The ground state leaves out spin–orbit coupling, which is strong on Ru, and can change or remove the moments, and with them the order and any gap."]}, "run_times": {"this_property": ["r²SCAN+rVV10 single point with electric field gradients (36 atoms, 96 k-points, spin-polarised): 2.2 min on 16 vCPUs (AMD EPYC).", "r²SCAN+rVV10 single point (36 atoms, 96 k-points, spin-polarised): 3.4 min on 16 vCPUs (AMD EPYC).", "Together these used 91 vCPU-minutes."]}}